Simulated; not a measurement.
{"formula": "Cs11LiMn4O16", "space_group": "I-42m", "property": "electric field gradients and quadrupole couplings", "method": {"name": "r²SCAN+U (U = 1.7 eV on Mn)", "program": "dft", "known_error": "In our tests on 74 crystals, none a known magnet or with a U, 83 quadrupole couplings lay typically 10% from the measured ones, but small ones can be far off, and in four salts with nearly degenerate d orbitals Fe's Mössbauer splittings were mostly 1.6 to 3 times too large."}, "notes": ["The gradients are for atoms at rest. Vzz is the tensor's principal value of largest size. A coupling is the size of eQVzz/h, for the isotope's tabulated quadrupole moment Q (Stone, IAEA, INDC(NDS)-0833, 2021). A site's number counts its element's sites in the structure's order.", "The gradients are those of the magnetic state, whose order, uneven filling of the orbitals or slight distortion can give a site a gradient or an asymmetry that the structure's symmetry forbids. Where it makes a site's atoms differ, the largest is given. An NQR line leaves out the hyperfine field of that order, which would split it.", "The remaining notes are on the crystal's structure and ground state.", "In our tests on oxides, the gap in r²SCAN with a U missed measured ones by 0.5 eV on average, and was about as often too wide as too narrow.", "r²SCAN+U can choose the wrong magnetic order, or give one to a crystal that really has none."], "caution": "Some of these results are doubtful; see the notes after them.", "values": {"sites": {"Cs1": {"Vzz_1e21_V_per_m2": -7.1, "asymmetry": 0.0, "isotope": "133Cs", "quadrupole_coupling_size_MHz": 0.589, "highest_NQR_line_MHz": 0.126}, "Cs2": {"Vzz_1e21_V_per_m2": -11.6, "asymmetry": 0.16, "isotope": "133Cs", "quadrupole_coupling_size_MHz": 0.962, "highest_NQR_line_MHz": 0.206}, "Cs3": {"Vzz_1e21_V_per_m2": -6.79, "asymmetry": 0.0, "isotope": "133Cs", "quadrupole_coupling_size_MHz": 0.563, "highest_NQR_line_MHz": 0.121}, "Cs4": {"Vzz_1e21_V_per_m2": 5.72, "asymmetry": 0.87, "isotope": "133Cs", "quadrupole_coupling_size_MHz": 0.474, "highest_NQR_line_MHz": 0.093}, "Cs5": {"Vzz_1e21_V_per_m2": 9.41, "asymmetry": 0.58, "isotope": "133Cs", "quadrupole_coupling_size_MHz": 0.78, "highest_NQR_line_MHz": 0.161}, "Li": {"Vzz_1e21_V_per_m2": 0.115, "asymmetry": 0.0, "isotope": "7Li", "quadrupole_coupling_size_MHz": 0.111, "highest_NQR_line_MHz": 0.056}, "Mn": {"Vzz_1e21_V_per_m2": -0.47, "asymmetry": 0.43, "Vzz_axis": "at right angles to c", "isotope": "55Mn", "quadrupole_coupling_size_MHz": 3.74, "highest_NQR_line_MHz": 1.08}, "O1": {"Vzz_1e21_V_per_m2": 7.15, "asymmetry": 0.04, "isotope": "17O", "quadrupole_coupling_size_MHz": 4.43, "highest_NQR_line_MHz": 1.33}, "O2": {"Vzz_1e21_V_per_m2": 7.12, "asymmetry": 0.09, "isotope": "17O", "quadrupole_coupling_size_MHz": 4.41, "highest_NQR_line_MHz": 1.32}, "O3": {"Vzz_1e21_V_per_m2": 7.57, "asymmetry": 0.07, "isotope": "17O", "quadrupole_coupling_size_MHz": 4.69, "highest_NQR_line_MHz": 1.4}}}, "structure": {"cell": {"a": 8.332, "c": 19.775}, "sites": [["Cs", "2a", 0, 0, 0], ["Cs", "4c", 0, 0.5, 0], ["Cs", "4d", 0, 0.5, 0.25], ["Cs", "4e", 0, 0, 0.2064], ["Cs", "8i", 0.1862, 0.1862, 0.3796], ["Li", "2b", 0, 0, 0.5], ["Mn", "8i", 0.2454, 0.2454, 0.6171], ["O", "8i", 0.1518, 0.1518, 0.5506], ["O", "8i", 0.1725, 0.1725, 0.6911], ["O", "16j", 0.0541, 0.2863, 0.1155]], "relaxed_in": "r²SCAN+U (U = 1.7 eV on Mn)", "starting_structure": "a guess, made by putting other elements into another crystal's structure, and relaxing or resizing it with learned potentials"}, "ground_state": {"method": "r²SCAN+U", "program": "dft", "energy_above_hull_meV_per_atom": 5, "magnetic_order": "antiferromagnetic", "kind_of_order_is_decided_in_this_method": false}, "notes_on_the_results": {"notes": ["By Löwdin's projections, Mn's d orbitals hold 5.10 electrons, and dxy + dx²−y² − (dxz + dyz)/2 − dz² is 0.00, with z along the axis of Vzz. These counts move charge from anions to cations, so they compare only between sites with like neighbours, and to about 0.03 electron. A positive imbalance makes Vzz more positive, but uneven p orbitals, which aren't counted, often outweigh it.", "Where the asymmetry is near 1, Vzz's sign and axis say little.", "The remaining notes are on the crystal's structure and ground state.", "The magnetic order is undecided, since the lowest states are too close to rank with confidence.", "The gap depends on the order: in r²SCAN+U and on the same k-points, another state, with a net moment of 4.0 μB per formula unit, has a gap that is 0.10 eV narrower.", "The electrons with a U may settle in several states, and this is the lowest that a search found in this cell."]}, "run_times": {"this_property": ["r²SCAN+U single point with electric field gradients (32 atoms, 75 k-points, spin-polarised): 2.7 min on 16 vCPUs (Intel Xeon).", "r²SCAN+U single point (32 atoms, 75 k-points, spin-polarised): 3.9 min on 16 vCPUs (Intel Xeon).", "Together these used 1.8 vCPU-hours."]}}